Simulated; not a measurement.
{"material": "Ag(111) on B-ended ZrB₂(0001) (aluminium diboride structure)", "family": "metal films on borides", "design": {"metal": "Ag(111)", "substrate": "ZrB2(0001):B"}, "interface": "Ag(111) on B-ended ZrB₂(0001) (aluminium diboride structure)", "metal_structure": "fcc", "model": "A clean film on a clean face, at 0 K. It is strained to a common cell with at least six of its atoms to a layer, and never to a smaller one or a multiple of that, even where the two lattices match, so it usually meets the face at many different sites. The work of adhesion is the work to part them, or twice the metal's surface energy if that is less. The contact angle follows from it by the Young–Dupré equation.", "method": "r²SCAN+rVV10 with PAW at 450 eV, in the DFT code. The learned potential PET-MAD searched for the face's reconstruction and the film's placing, and DFT relaxed the lowest that it found, with the ceramic's lower half held and the film's outer layers rigid. There is no dipole correction. Each material's crystal and surface energy, and an insulator's band edges, were calculated once beforehand, and aren't among this design's timed runs.", "check_against_measurements": {"summary": "The work of adhesion was compared with published wetting, mostly read at second hand (Samsonov 1973, Passerone 2006 and 2007, and others). Nearly all is of liquid drops, whose works were divided by 0.78, the median ratio of the liquids' measured tensions to the calculated surface energies. On 18 pairs, changes were 1.21 J/m² off, against 1.36 for predicting none. All 18 were calculated to wet fully, though 13 were measured at over 90°, perhaps on oxidised faces. Each value is then twice the metal's surface energy, whatever the substrate. With one disputed pair, Cu on TiB₂, the method is no better than predicting no change. The height is unchecked. Those pairs are all on TiB₂, ZrB₂ and HfB₂, so the other borides are unchecked, as are films of Sb, Bi and compounds.", "properties": {"work of adhesion": {"bar": "missed, with an error in a change of 1.21 J/m² where at most 0.45 was allowed, and 55% of signs right where 80% were needed", "least_change_taken_as_resolved": "1.3 J/m²"}}}, "known_limit": "The work to part is the strained film's, while the metal's surface energy is the unstrained one. The contact angle, the cap on the work of adhesion and any interface energy therefore mix the two, and may be biased where the strain changes the film's area by over 5%, as it does in this cell. The size of that bias wasn't calculated.", "work_of_adhesion_J_per_m2": 2.48, "work_to_part_J_per_m2": 2.98, "work_to_part_before_sides_relax_J_per_m2": 3.07, "work_to_part_by_PET_MAD_J_per_m2": 2.04, "given_back_as_sides_relax_J_per_m2": {"film": 0.02, "ceramic": 0.07}, "contact_angle_degrees": 0, "metal_surface_energy_J_per_m2": 1.24, "ceramic_surface_energy_mean_of_both_faces_J_per_m2": 4.35, "first_layer_above_highest_ceramic_atom_angstrom": 2.15, "first_layer_to_nearest_ceramic_atom": {"Ag–B": {"least_angstrom": 2.29, "mean_angstrom": 2.4, "film_atoms": 9, "film_atoms_near_the_least": 9, "near_means_within_angstrom": 0.35}, "Ag–Zr": {"least_angstrom": 3.57, "mean_angstrom": 4.06, "film_atoms": 9, "film_atoms_near_the_least": 1, "near_means_within_angstrom": 0.35}}, "in_the_top_angstrom_of_a_cell_of_the_bare_face": "2 B", "area_angstrom2": 60.7, "film_principal_strains": [-0.0317, -0.0317], "angle_as_laid_between_film_shortest_in_plane_bond_and_face_shortest_repeat_degrees": 19.1, "k_mesh": [4, 4, 1], "structure_relaxed_by_PET_MAD": {"cell_angstrom": [[-7.91, 2.74, 0.0], [-6.328, -5.48, 0.0], [0.0, 0.0, 29.146]], "elements": ["B", "B", "B", "B", "B", "B", "B", "B", "B", "B", "B", "B", "B", "B", "Zr", "Zr", "Zr", "Zr", "Zr", "Zr", "Zr", "B", "B", "B", "B", "B", "B", "B", "B", "B", "B", "B", "B", "B", "B", "Zr", "Zr", "Zr", "Zr", "Zr", "Zr", "Zr", "B", "B", "B", "B", "B", "B", "B", "B", "B", "B", "B", "B", "B", "B", "Zr", "Zr", "Zr", "Zr", "Zr", "Zr", "Zr", "Ag", "Ag", "Ag", "Ag", "Ag", "Ag", "Ag", "Ag", "Ag", "Ag", "Ag", "Ag", "Ag", "Ag", "Ag", "Ag", "Ag", "Ag", "Ag", "Ag", "Ag", "Ag", "Ag", "Ag", "Ag", "Ag", "Ag", "Ag", "Ag", "Ag", "Ag", "Ag", "Ag", "Ag", "Ag", "Ag"], "positions_angstrom": [[-4.735, 0.921, 14.24], [-9.486, -1.84, 14.24], [-7.918, -4.562, 14.244], [-6.335, -1.81, 14.232], [-12.663, -1.843, 14.235], [-3.139, -1.824, 14.236], [-7.906, 0.914, 14.18], [-9.489, -3.653, 14.178], [-7.909, -0.902, 14.243], [-6.344, -3.651, 14.234], [-4.735, -0.895, 14.234], [-11.06, -0.93, 14.237], [-1.568, -0.916, 14.239], [-6.336, 1.82, 14.244], [-11.071, -2.739, 12.512], [-9.488, 0.002, 12.512], [-7.908, -2.738, 12.51], [-6.326, 0.002, 12.511], [-4.743, -2.738, 12.542], [-3.162, 0.002, 12.512], [-7.908, 2.741, 12.512], [-4.743, 0.914, 10.736], [-9.491, -1.826, 10.736], [-7.908, -4.565, 10.736], [-6.323, -1.828, 10.736], [-12.654, -1.822, 10.736], [-3.165, -1.827, 10.736], [-7.908, 0.914, 10.732], [-9.49, -3.653, 10.733], [-7.908, -0.913, 10.736], [-6.323, -3.652, 10.737], [-4.745, -0.917, 10.736], [-11.075, -0.911, 10.737], [-1.58, -0.914, 10.736], [-6.327, 1.827, 10.736], [-11.074, -2.74, 8.962], [-9.492, 0.0, 8.962], [-7.91, -2.74, 8.962], [-6.328, 0.0, 8.962], [-4.746, -2.74, 8.962], [-3.164, 0.0, 8.962], [0.0, 0.0, 8.962], [-4.746, 0.914, 7.189], [-9.492, -1.826, 7.189], [-7.91, -4.566, 7.189], [-6.328, -1.826, 7.189], [-12.655, -1.826, 7.189], [-3.164, -1.826, 7.189], [-7.91, 0.914, 7.189], [-9.493, -3.654, 7.189], [-7.911, -0.914, 7.189], [-6.329, -3.654, 7.189], [-4.747, -0.914, 7.189], [-11.074, -0.914, 7.189], [-1.583, -0.914, 7.189], [-6.329, 1.826, 7.189], [-11.074, -2.74, 5.5], [-9.492, -0.0, 5.5], [-7.91, -2.74, 5.5], [-6.328, -0.0, 5.5], [-4.746, -2.74, 5.5], [-3.164, 0.0, 5.5], [-0.0, 0.0, 5.5], [-7.325, -1.789, 16.446], [-5.196, 0.015, 16.445], [-9.442, -3.646, 16.462], [-4.702, -2.731, 16.147], [-2.569, -0.931, 16.446], [-6.828, -4.54, 16.439], [-9.979, -0.933, 16.437], [-7.861, 0.921, 16.47], [-12.11, -2.738, 16.437], [-8.914, -2.127, 18.855], [-6.803, -0.296, 18.871], [-11.031, -3.948, 18.854], [-6.273, -3.036, 18.815], [-4.174, -1.225, 18.816], [-8.395, -4.872, 18.855], [-11.565, -1.208, 18.811], [-9.446, 0.605, 18.868], [-13.672, -3.037, 18.867], [-10.5, -2.434, 21.293], [-8.391, -0.607, 21.293], [-6.282, 1.219, 21.293], [-7.864, -3.347, 21.293], [-5.754, -1.521, 21.293], [-3.645, 0.306, 21.293], [-5.227, -4.261, 21.293], [-3.118, -2.434, 21.293], [-1.009, -0.607, 21.293], [-7.336, -1.825, 23.646], [-5.227, 0.002, 23.646], [-9.446, -3.652, 23.646], [-4.7, -2.738, 23.646], [-2.591, -0.912, 23.646], [-6.809, -4.565, 23.646], [-9.973, -0.912, 23.646], [-7.864, 0.915, 23.646], [-12.082, -2.738, 23.646]]}, "structure_relaxed_by_DFT": {"cell_angstrom": [[-7.91, 2.74, 0.0], [-6.328, -5.48, 0.0], [0.0, 0.0, 29.146]], "elements": ["B", "B", "B", "B", "B", "B", "B", "B", "B", "B", "B", "B", "B", "B", "Zr", "Zr", "Zr", "Zr", "Zr", "Zr", "Zr", "B", "B", "B", "B", "B", "B", "B", "B", "B", "B", "B", "B", "B", "B", "Zr", "Zr", "Zr", "Zr", "Zr", "Zr", "Zr", "B", "B", "B", "B", "B", "B", "B", "B", "B", "B", "B", "B", "B", "B", "Zr", "Zr", "Zr", "Zr", "Zr", "Zr", "Zr", "Ag", "Ag", "Ag", "Ag", "Ag", "Ag", "Ag", "Ag", "Ag", "Ag", "Ag", "Ag", "Ag", "Ag", "Ag", "Ag", "Ag", "Ag", "Ag", "Ag", "Ag", "Ag", "Ag", "Ag", "Ag", "Ag", "Ag", "Ag", "Ag", "Ag", "Ag", "Ag", "Ag", "Ag", "Ag", "Ag"], "positions_angstrom": [[-4.738, 0.918, 14.23], [-9.49, -1.838, 14.228], [-7.919, -4.562, 14.233], [-6.335, -1.812, 14.218], [-12.665, -1.839, 14.22], [-3.147, -1.825, 14.22], [-7.91, 0.913, 14.181], [-9.491, -3.654, 14.179], [-7.909, -0.905, 14.233], [-6.342, -3.651, 14.218], [-4.737, -0.899, 14.22], [-11.065, -0.927, 14.222], [-1.573, -0.918, 14.228], [-6.337, 1.82, 14.233], [-11.075, -2.742, 12.5], [-9.49, -0.003, 12.5], [-7.91, -2.738, 12.499], [-6.327, 0.002, 12.499], [-4.745, -2.74, 12.516], [-3.161, -0.0, 12.498], [-7.913, 2.74, 12.5], [-4.745, 0.913, 10.731], [-9.493, -1.828, 10.731], [-7.91, -4.566, 10.731], [-6.327, -1.828, 10.733], [-12.656, -1.825, 10.733], [-3.165, -1.828, 10.733], [-7.91, 0.913, 10.73], [-9.492, -3.653, 10.73], [-7.909, -0.912, 10.731], [-6.326, -3.652, 10.733], [-4.746, -0.915, 10.733], [-11.075, -0.912, 10.733], [-1.582, -0.914, 10.731], [-6.328, 1.827, 10.732], [-11.074, -2.74, 8.962], [-9.492, 0.0, 8.962], [-7.91, -2.74, 8.962], [-6.328, 0.0, 8.962], [-4.746, -2.74, 8.962], [-3.164, 0.0, 8.962], [0.0, 0.0, 8.962], [-4.746, 0.914, 7.189], [-9.492, -1.826, 7.189], [-7.91, -4.566, 7.189], [-6.328, -1.826, 7.189], [-12.655, -1.826, 7.189], [-3.164, -1.826, 7.189], [-7.91, 0.914, 7.189], [-9.493, -3.654, 7.189], [-7.911, -0.914, 7.189], [-6.329, -3.654, 7.189], [-4.747, -0.914, 7.189], [-11.074, -0.914, 7.189], [-1.583, -0.914, 7.189], [-6.329, 1.826, 7.189], [-11.074, -2.74, 5.5], [-9.492, 0.0, 5.5], [-7.91, -2.74, 5.5], [-6.328, 0.0, 5.5], [-4.746, -2.74, 5.5], [-3.164, 0.0, 5.5], [-0.0, 0.0, 5.5], [-7.334, -1.804, 16.412], [-5.213, 0.012, 16.413], [-9.444, -3.649, 16.467], [-4.704, -2.734, 16.089], [-2.578, -0.921, 16.41], [-6.822, -4.555, 16.402], [-9.973, -0.922, 16.401], [-7.863, 0.918, 16.472], [-12.097, -2.742, 16.397], [-8.913, -2.123, 18.82], [-6.801, -0.304, 18.832], [-11.026, -3.956, 18.821], [-6.266, -3.038, 18.772], [-4.169, -1.228, 18.777], [-8.384, -4.869, 18.82], [-11.558, -1.21, 18.771], [-9.444, 0.611, 18.829], [-13.659, -3.038, 18.826], [-10.504, -2.432, 21.227], [-8.394, -0.605, 21.227], [-6.285, 1.222, 21.227], [-7.867, -3.345, 21.227], [-5.758, -1.518, 21.227], [-3.648, 0.308, 21.227], [-5.23, -4.259, 21.227], [-3.121, -2.432, 21.227], [-1.012, -0.605, 21.227], [-7.34, -1.823, 23.58], [-5.23, 0.004, 23.58], [-9.449, -3.65, 23.58], [-4.703, -2.736, 23.58], [-2.594, -0.91, 23.58], [-6.812, -4.563, 23.58], [-9.976, -0.91, 23.58], [-7.867, 0.917, 23.58], [-12.086, -2.736, 23.58]]}, "work_of_adhesion_is_capped": "The calculated work to part is larger than the metal's own work of cohesion, so the work of adhesion is the latter. The work to part is the interface's, and a margin of under about 0.1 J/m² doesn't settle which would break first.", "run_times": ["search of a film's placings with PET-MAD (99 atoms): 37 s on 16 vCPUs (AMD EPYC).", "r²SCAN+rVV10 relaxation of a slab, 5 runs (36 to 99 atoms): 63 to 192 s each on 16 vCPUs (AMD EPYC, Intel Xeon)."]}